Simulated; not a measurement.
{"formula": "Sc3InB", "space_group": "Pm-3m", "property": "orbital make-up of the electronic states", "method": {"name": "r²SCAN, with Löwdin's projections of the states", "program": "our DFT code", "known_error": "In our tests on 61 crystals, our DFT code and VASP agreed within 0.05 eV on a centre and 1 point on a share nine times in ten, but another choice of orbitals often changes a share by 10 to 60% of itself, and typically moves a centre by 0.1 eV, or by 0.3 for an early metal's d and 0.7 for a metal's p."}, "notes": ["Our DFT code projects the states on free atoms' orbitals, made orthogonal by Löwdin's method, and our own script averages over energy, so counts and shares are approximate.", "A shell's centre is the mean energy of the middle 80% of its filled states, over all its element's atoms, and its marks are the means around their 10% and 90% points. Its count includes its share of the bonds, so a formally empty shell has one too.", "Energies are from the Fermi level, and states are counted down to −17 eV. A shell may have gaps between its marks, so its centre is a mean and needn't be a level. Weight in a distant band can pull a mark far out, and the centre too.", "Densities of states are of both spins, and are converged to about 5%, except beside narrow peaks and in dips. Those at the Fermi level are averaged over about 0.1 eV, so beside a steep edge they take in its tail.", "The rest of the states lies in shells that aren't named, such as most elements' outer s, or in no orbital, as between the atoms. Most metals' empty p shells aren't projected on, so their neighbours' counts and shares take in part of that weight.", "The d shell of Sc is wide enough to take in part of the neighbours' states, so its weight in the filled states and at the Fermi level can be too high.", "These states are calculated without spin–orbit coupling, which would split In 5p."], "values": {"filled_shells": {"Sc 3d": {"electrons_per_atom": 1.7, "centre_eV": -1.15, "lower_mark_eV": -4.5, "upper_mark_eV": -0.1}, "In 5s": {"electrons_per_atom": 1.3, "centre_eV": -5.07, "lower_mark_eV": -5.7, "upper_mark_eV": -3.5}, "In 5p": {"electrons_per_atom": 2.9, "centre_eV": -1.04, "lower_mark_eV": -2.9, "upper_mark_eV": -0.2}, "B 2p": {"electrons_per_atom": 2.8, "centre_eV": -1.23, "lower_mark_eV": -2.7, "upper_mark_eV": -0.3}}, "states_at_the_fermi_level_per_eV_per_atom": 0.83, "mean_states_per_eV_per_atom_in_ranges_from_the_fermi_level": {"−1.5 to 0 eV": 1.0, "−0.3 to 0 eV": 1.27, "0 to 0.3 eV": 0.5, "0 to 1.5 eV": 0.42}, "shares_at_the_fermi_level_percent": {"Sc 3d": 64, "In 5p": 22, "B 2p": 11, "the rest": 2}, "states_at_the_fermi_level_per_eV_per_atom_of_its_element": {"Sc 3d": 0.9, "In 5s": 0.004, "In 5p": 0.92, "B 2p": 0.47}}, "structure": {"cell": {"a": 4.681}, "sites": [["Sc", "3c", 0, 0.5, 0.5], ["In", "1a", 0, 0, 0], ["B", "1b", 0.5, 0.5, 0.5]], "relaxed_in": "r²SCAN", "starting_structure": "a calculated one from the Materials Project"}, "ground_state": {"method": "r²SCAN", "program": "our DFT code", "energy_above_hull_meV_per_atom": 83, "magnetic_order": "none"}, "notes_on_the_results": {"notes": ["Within 1.5 eV of the Fermi level the density of states, per eV and atom and averaged over about 0.1 eV, is highest (1.89) at −0.55 eV. It stays above half of that from −0.78 to −0.03 eV. Within 1.5 eV of the Fermi level it is lowest (0.16) at +0.55 eV."]}, "run_times": {"this_property": ["Our DFT code, r²SCAN single point with density of states (5 atoms, 8×8×8 k-mesh, 14×14×14 k-mesh for the density of states): 14 s on 4 vCPUs (AMD EPYC)."]}}